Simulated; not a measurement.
{"formula": "Cs2RbAg3P2", "space_group": "R-3m", "property": "spin–orbit splittings at the band edges", "method": {"name": "r²SCAN with spin–orbit coupling", "program": "dft", "known_error": "In our tests on 11 semiconductors with no atom heavier than tellurium, r²SCAN's split-off energies were typically 5% under the measured ones (in Carrier and Wei, arXiv:cond-mat/0403409), while its gaps are usually too narrow, and its spin splittings have had only one test against measurement (Sakano et al., arXiv:1205.3005)."}, "notes": ["The bands, and so the gap, were made self-consistent with spin–orbit coupling, with no atom moved.", "The crystal has an inversion, which with time reversal keeps every level twofold, so no band's spins are split.", "Coordinates of k are in the reciprocal axes of the conventional cell.", "The remaining notes are on the crystal's structure and ground state.", "The gap in r²SCAN+rVV10 is typically 20 to 30% too narrow, by our tests."], "caution": "Some of these results are doubtful; see the notes after them.", "values": {"r²SCAN_gap_without_the_coupling_eV": 1.77, "r²SCAN_gap_with_the_coupling_eV": 1.76, "valence_top_at": "near k = (0.1, 0.45, 0.99)", "conduction_bottom_at": "zone-boundary point k = (0, 0, 1.5)", "valence_spin_splitting_meV": 0, "valence_spin_splitting_coefficient_α_eV_Å": 0, "conduction_spin_splitting_meV": 0, "conduction_spin_splitting_coefficient_α_eV_Å": 0}, "structure": {"cell": {"a": 6.269, "c": 21.303}, "sites": [["Cs", "6c", 0, 0, 0.4071], ["Rb", "3a", 0, 0, 0], ["Ag", "9d", 0.5, 0, 0.5], ["P", "6c", 0, 0, 0.2437]], "relaxed_in": "r²SCAN+rVV10", "starting_structure": "a calculated one, made by putting other elements into a structure from the Materials Project or the Crystallography Open Database and relaxing it with the learned potential PET-OMat"}, "ground_state": {"method": "r²SCAN+rVV10", "program": "dft", "energy_above_hull_meV_per_atom": 33, "magnetic_order": "none"}, "notes_on_the_results": {"notes": ["Without the coupling, the conduction edge at the zone-boundary point k = (0, 0, 1.5) has three levels within 237 meV. With it, the second pair of levels there lies 221 meV higher than the first, and the third 275 meV higher. The closest fit to one threefold level has a split-off energy of 93 meV. That doesn't count as a value, since unrelated levels can fit an energy so far under their spread by chance.", "Without the coupling, the valence edge isn't a threefold level that lies clear of the other bands, so it gets no split-off energy."]}, "run_times": {"this_property": ["r²SCAN single point, 2 runs (8 atoms): 7 s (196 k-points) and 12 s (50 k-points) on 4 vCPUs.", "r²SCAN single point with band energies, 3 runs (8 atoms, 50 k-points): from 7 s (bands at 7 k-points) to 12 s (bands at 35 k-points) on 4 vCPUs, summing to 30 s.", "r²SCAN+SOC single point with band energies (8 atoms, 50 k-points, with a search for the band edges over many further k-points): 13 s on 16 vCPUs (Intel Xeon).", "Together these used 6.7 vCPU-minutes."]}}